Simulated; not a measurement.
{"property": "adsorption energy", "adsorbate": "SiH2Cl2", "adsorbate_name": "dichlorosilane", "adsorbate_formula": "H2Cl2Si", "surface": "bare Au(111)", "series": ["Adsorption of the chlorosilanes on bare Au(111), changing the number of Cl", "Adsorption of SiH2Cl2 on the close-packed faces of bare metals, changing the metal"], "definition": "The energy of the slab with one adsorbate, less those of the relaxed clean slab and the free adsorbate, so that a negative one means binding. It has no zero-point, thermal or spin–orbit term.", "method": "Plane-wave PAW DFT, with a dipole correction and Gaussian smearing of 0.2 eV, extrapolated to none. r²SCAN+rVV10 relaxed the slabs at a cutoff of 570 eV with a shifted 2×2 mesh, and their energies are single points with a shifted 4×4 mesh. rev-vdW-DF2 and vdW-DF2 each relaxed the lowest structure and its references again, with no search of its own (so a looser form may be lower in it) and with the slab scaled to its own lattice, at 510 eV (570 for vdW-DF2). The free adsorbate is in a box, at Γ with 0.01 eV of smearing. The DFT code's cutoffs are the middle of a smooth edge, and its single points have its search for lower electronic states. The slab's runs have no spin.", "slab": "The slab was cut from the bulk crystal, with 4 atomic layers. The lowest 2 are held at the bulk's places. Its cell has 64 Au, and one adsorbate on one side, which is 0.86 per nm².", "search": "The learned potential PET-MAD with D3 and another learned potential proposed poses from 208 starts and 48 further moves. DFT took a few steps in 10 trials, and went on to relax 2. The search was for the whole molecule, and didn't look for its reactions, whose products may lie much lower. Starts were put in contact, so a barrier may lie between the gas and a structure here.", "known_errors": "Against 16 measured energies of NH₃ and small organic molecules on Cu, Ag, Au and Pt, r²SCAN+rVV10 failed our check. It missed them by 0.22 eV on average (31% of their mean), always binding too strongly, and changes between like cases by 0.22 eV (42%). The other methods' errors in the energies were 11% in rev-vdW-DF2, 34% in vdW-DF2 and 55% in RPBE (4 cases). None of those adsorbates had Cl or Si. Against the RPA on its own structures, on Cu, Ru, Mo and TiN, r²SCAN+rVV10 bound molecules more strongly by 0.42 eV on average (44%, in 38 cases), and atoms and radicals by 0.45 eV (12%, in 17). rev-vdW-DF2 did so by 21% and 13%. In 70 random cases, two searches that were at least as thorough as this one differed by over 0.05 eV in five (by up to 1.2 eV, or about 50%), and in a sixth only one of them found a minimum with the molecule whole. So a lower structure is missed in a few per cent or more. In 25 cases, 1.3 to 2 times the area moved the energy by 0.02 eV on average (1%), and 0.19 at most. On ten metallic faces two more held layers moved CO's and O's energies by 0.06 eV on average (2%), and by 0.13 at most.", "notes": ["The slab lacks the real face's herringbone reconstruction."], "adsorption_energy_eV": {"r²SCAN+rVV10": -0.52, "rev-vdW-DF2": -0.39, "vdW-DF2": -0.36}, "agreement": "The 3 functionals agree on the sign. They span 0.16 eV, or 31% of r²SCAN+rVV10's value.", "log10_of_the_desorption_rate_per_s": {"about": "Only an estimate, which takes the binding energy for the barrier. Its prefactor of 1e16 per second is assumed, and could be off by two or three powers of ten. Each 0.1 eV of error in the energy is about another, and r²SCAN+rVV10 mostly binds too strongly, so the true rate is probably higher, and may lie outside the range. A reaction may come first.", "150 °C": {"r²SCAN+rVV10": 10, "range_over_the_functionals": [10, 12]}, "300 °C": {"r²SCAN+rVV10": 11, "range_over_the_functionals": [11, 13]}}, "in_r²SCAN+rVV10": {"geometry": {"about": "A bond here is a distance within 0.4 Å of the sum of two covalent radii, or 0.3 Å with H.", "binding": "No atom of it is within bonding distance of the surface, and it has no ordinary hydrogen bond.", "pair_that_comes_nearest_to_a_bond_ang": {"adsorbate H to surface Au": 2.51}, "height_of_its_lowest_Cl_over_the_outermost_Au_ang": 3.24, "its_most_changed_bonds_free_and_adsorbed_ang": {"Si–H": [[1.473, 1.484], [1.473, 1.472]], "Si–Cl": [[2.04, 2.046], [2.04, 2.046]]}, "largest_move_in_the_slab_but_for_H_ang": {"Au": 0.02}, "shortest_distance_to_its_periodic_images_ang": 8.25}, "parts_of_the_energy_eV": {"straining_the_slab": 0.0, "straining_the_adsorbate": 0.0, "joining_the_two_in_those_shapes": -0.52}, "rVV10's_term_within_the_whole_eV": -0.35, "bader_charges_e": {"net_on_the_adsorbate's_atoms": 0.02}, "dipole_of_the_free_adsorbate_debye": 1.12, "work_function_clean_and_covered_eV": [5.26, 4.86], "d_band_centre_of_the_clean_site_from_the_fermi_level_eV": {"Au": -3.66}, "vibrations": {"about": "Harmonic and unscaled. The slab is fixed. Modes against the surface are rough, and those under 100 cm⁻¹ aren't listed.", "free_per_cm": [2277, 2264, 956, 874, 713, 596, 584, 522, 186], "adsorbed_per_cm": [2272, 2159, 914, 846, 701, 569, 564, 510, 184], "change_of_zero_point_energy_on_adsorption_eV": 0.0}, "other_relaxed_structures": [{"binding": "No atom of it is within bonding distance of the surface, and it has no ordinary hydrogen bond.", "energy_from_the_same_zero_eV": -0.46}], "structure": {"about": "In Å, from the slab's nearest atom, with z along the outward normal.", "cell_ang": [[11.597, 0.0, 0.0], [-5.799, 10.044, 0.0], [0.0, 0.0, 28.0]], "adsorbate": ["Si -1.00 0.62 3.52", "H -0.57 0.38 4.91", "H -0.05 0.08 2.51", "Cl -1.17 2.64 3.24", "Cl -2.82 -0.28 3.24"], "nearest_atoms_of_the_slab": ["Au 0.00 0.00 0.00", "Au -2.92 0.01 -0.01", "Au -1.46 2.52 -0.01", "Au 1.45 2.52 0.00", "Au 2.89 0.01 0.01", "Au -1.46 -2.51 0.00", "Au 1.44 -2.51 0.01", "Au -0.01 5.03 0.00", "Au -4.36 -2.51 0.00", "Au -2.91 5.03 0.01"]}}, "as_the_other_functionals_relaxed_it": {"rev-vdW-DF2": {"lattice_longer_by_percent": 0.8, "distance_from_its_H_to_Au_ang": 2.58}, "vdW-DF2": {"lattice_longer_by_percent": 6.2, "distance_from_its_Cl_to_Au_ang": 3.57}}, "orbital_levels_from_the_vacuum_eV": {"about": "An empty level within 1.2 eV of the vacuum is left out.", "r²SCAN+rVV10": {"free_adsorbate": {"highest_filled": -8.08}}}, "runs_below": "They are those on the slab with its adsorbate, and any that ran out of memory. The references' had like inputs, and are left out with their warnings. The first steps were stopped after six on purpose, which the DFT code can call a failure.", "run_times": ["relaxations with a learned potential, and not DFT (69 atoms): 11 s on one shared H100.", "search for poses with the learned potential PET-MAD-S 1.6.0 and D3 (69 atoms): 544 s on 16 vCPUs (Intel Xeon).", "r²SCAN+rVV10 first steps from several poses in the DFT code, 3 runs (69 atoms): 375 to 2,219 s each on 8 vCPUs (AMD EPYC, Intel Xeon).", "r²SCAN+rVV10 relaxation, 2 runs (69 atoms): 97 to 166 s each on 8 vCPUs (AMD EPYC, Intel Xeon).", "r²SCAN+rVV10 forces at displaced structures, for vibrations, in the DFT code (69 atoms): 4,513 s on 8 vCPUs (Intel Xeon).", "r²SCAN+rVV10 single point, 2 runs (69 atoms): 337 to 554 s each on 16 vCPUs (Intel Xeon).", "rev-vdW-DF2 relaxation (69 atoms): 207 s on 8 vCPUs (Intel Xeon).", "rev-vdW-DF2 single point (69 atoms): 144 s on 16 vCPUs (Intel Xeon).", "vdW-DF2 relaxation (69 atoms): 1,164 s on 8 vCPUs (Intel Xeon).", "vdW-DF2 single point (69 atoms): 113 s on 16 vCPUs (AMD EPYC)."]}